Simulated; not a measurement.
{"series": "Responses to fields and strains: ZrO2 with n Ca on cation sites and 2n Nb on cation sites, in a cell of 32 formula units, stress-free", "what_changes": "the number n", "about": "These values are gathered from the members' own records, and the series may have further members that aren't given here. A pair of members is compared in the methods that have both. The methods disagree on it if two put it in opposite orders, each by more than any stated margin, and it's otherwise too close to tell if one is within that margin. Signs are counted likewise. A percentage is null where the mean size is within the margin. Agreement between methods doesn't show that they're right.", "quantities": [{"quantity": "the polar phase's mean static permittivity", "methods_and_checks": ["DFT, for one domain at 0 K, from structures that the learned potential PET-MAD proposed. Each functional has its own relaxations. Against measurements, the static permittivity of stress-free cells in r²SCAN+rVV10 had errors of −31 to +145% (8 values) in HfO2 and its alloys and −11 to +27% (6 values) in ZrO2 and its alloys."], "members": [{"member": "n = 0 (Zr32O64)", "r²SCAN+rVV10": 25.0, "r²SCAN": 25.8, "PBEsol": 26.4, "LDA": 24.5, "HSE06": 24.8}, {"member": "n = 1 (Zr29Nb2CaO64)", "r²SCAN+rVV10": 25.9, "r²SCAN": 26.9, "PBEsol": 27.3, "LDA": 25.3, "HSE06": 25.9}, {"member": "n = 2 (Zr26Nb4Ca2O64)", "r²SCAN+rVV10": 28.3, "r²SCAN": 29.5, "PBEsol": 29.5, "LDA": 26.9, "HSE06": 28.4}], "agreement": {"margin": 0.3, "all methods": {"on_each_member's_sign": {"agree": 3, "disagree": 0}, "on_each_pair's_order": {"agree": 3, "disagree": 0}}, "r²SCAN against r²SCAN+rVV10": {"on_each_member's_sign": {"agree": 3, "disagree": 0}, "on_each_pair's_order": {"agree": 3, "disagree": 0}, "mean_difference": 1.0, "mean_absolute_difference_as_percent_of_the_mean_size": 3.8, "mean_absolute_difference_in_changes_between_members_as_percent_of_their_mean_size": 12.1}, "PBEsol against r²SCAN+rVV10": {"on_each_member's_sign": {"agree": 3, "disagree": 0}, "on_each_pair's_order": {"agree": 3, "disagree": 0}, "mean_difference": 1.33, "mean_absolute_difference_as_percent_of_the_mean_size": 5.1, "mean_absolute_difference_in_changes_between_members_as_percent_of_their_mean_size": 6.1}, "LDA against r²SCAN+rVV10": {"on_each_member's_sign": {"agree": 3, "disagree": 0}, "on_each_pair's_order": {"agree": 3, "disagree": 0}, "mean_difference": -0.833, "mean_absolute_difference_as_percent_of_the_mean_size": 3.2, "mean_absolute_difference_in_changes_between_members_as_percent_of_their_mean_size": 27.3}, "HSE06 against r²SCAN+rVV10": {"on_each_member's_sign": {"agree": 3, "disagree": 0}, "on_each_pair's_order": {"agree": 3, "disagree": 0}, "mean_difference": -0.0333, "mean_absolute_difference_as_percent_of_the_mean_size": 0.4, "mean_absolute_difference_in_changes_between_members_as_percent_of_their_mean_size": 9.1}}}, {"quantity": "the polar phase's e33, in C/m²", "methods_and_checks": ["DFT, for one domain at 0 K, from structures that the learned potential PET-MAD proposed. Each functional has its own relaxations. Signs are for an axis along the polarisation, as counted from the fluorite structure. This quantity wasn't checked against measurements in HfO2 or ZrO2."], "members": [{"member": "n = 0 (Zr32O64)", "r²SCAN+rVV10": -1.66, "r²SCAN": -1.48, "PBEsol": -1.56, "LDA": -1.78, "HSE06": -1.41}, {"member": "n = 1 (Zr29Nb2CaO64)", "r²SCAN+rVV10": -1.65, "r²SCAN": -1.49, "PBEsol": -1.52, "LDA": -1.74, "HSE06": -1.43}, {"member": "n = 2 (Zr26Nb4Ca2O64)", "r²SCAN+rVV10": -1.46, "r²SCAN": -1.37, "PBEsol": -1.29, "LDA": -1.39, "HSE06": -1.32}], "agreement": {"margin": 0.015, "all methods": {"on_each_member's_sign": {"agree": 3, "disagree": 0}, "on_each_pair's_order": {"agree": 2, "disagree": 1}}, "r²SCAN against r²SCAN+rVV10": {"on_each_member's_sign": {"agree": 3, "disagree": 0}, "on_each_pair's_order": {"agree": 2, "disagree": 0, "too_close_to_tell": 1}, "mean_difference": 0.143, "mean_absolute_difference_as_percent_of_the_mean_size": 9.0, "mean_absolute_difference_in_changes_between_members_as_percent_of_their_mean_size": 45.0}, "PBEsol against r²SCAN+rVV10": {"on_each_member's_sign": {"agree": 3, "disagree": 0}, "on_each_pair's_order": {"agree": 2, "disagree": 0, "too_close_to_tell": 1}, "mean_difference": 0.133, "mean_absolute_difference_as_percent_of_the_mean_size": 8.4, "mean_absolute_difference_in_changes_between_members_as_percent_of_their_mean_size": 35.0}, "LDA against r²SCAN+rVV10": {"on_each_member's_sign": {"agree": 3, "disagree": 0}, "on_each_pair's_order": {"agree": 2, "disagree": 0, "too_close_to_tell": 1}, "mean_difference": -0.0467, "mean_absolute_difference_as_percent_of_the_mean_size": 5.9, "mean_absolute_difference_in_changes_between_members_as_percent_of_their_mean_size": 95.0}, "HSE06 against r²SCAN+rVV10": {"on_each_member's_sign": {"agree": 3, "disagree": 0}, "on_each_pair's_order": {"agree": 2, "disagree": 0, "too_close_to_tell": 1}, "mean_difference": 0.203, "mean_absolute_difference_as_percent_of_the_mean_size": 12.8, "mean_absolute_difference_in_changes_between_members_as_percent_of_their_mean_size": 55.0}}}, {"quantity": "the polar phase's d33 with its plane clamped, in pm/V", "methods_and_checks": ["DFT, for one domain at 0 K, from structures that the learned potential PET-MAD proposed. Each functional has its own relaxations. Signs are for an axis along the polarisation, as counted from the fluorite structure. This quantity wasn't checked against measurements in HfO2 or ZrO2."], "members": [{"member": "n = 0 (Zr32O64)", "r²SCAN+rVV10": -4.43, "r²SCAN": -3.9, "PBEsol": -4.29, "LDA": -4.76, "HSE06": -3.56}, {"member": "n = 1 (Zr29Nb2CaO64)", "r²SCAN+rVV10": -4.53, "r²SCAN": -4.06, "PBEsol": -4.33, "LDA": -4.8, "HSE06": -3.74}, {"member": "n = 2 (Zr26Nb4Ca2O64)", "r²SCAN+rVV10": -3.96, "r²SCAN": -3.75, "PBEsol": -3.62, "LDA": -3.72, "HSE06": -3.49}], "agreement": {"margin": 0.05, "all methods": {"on_each_member's_sign": {"agree": 3, "disagree": 0}, "on_each_pair's_order": {"agree": 2, "disagree": 0, "too_close_to_tell": 1}}, "r²SCAN against r²SCAN+rVV10": {"on_each_member's_sign": {"agree": 3, "disagree": 0}, "on_each_pair's_order": {"agree": 3, "disagree": 0}, "mean_difference": 0.403, "mean_absolute_difference_as_percent_of_the_mean_size": 9.4, "mean_absolute_difference_in_changes_between_members_as_percent_of_their_mean_size": 56.1}, "PBEsol against r²SCAN+rVV10": {"on_each_member's_sign": {"agree": 3, "disagree": 0}, "on_each_pair's_order": {"agree": 2, "disagree": 0, "too_close_to_tell": 1}, "mean_difference": 0.227, "mean_absolute_difference_as_percent_of_the_mean_size": 5.3, "mean_absolute_difference_in_changes_between_members_as_percent_of_their_mean_size": 35.1}, "LDA against r²SCAN+rVV10": {"on_each_member's_sign": {"agree": 3, "disagree": 0}, "on_each_pair's_order": {"agree": 2, "disagree": 0, "too_close_to_tell": 1}, "mean_difference": -0.12, "mean_absolute_difference_as_percent_of_the_mean_size": 6.5, "mean_absolute_difference_in_changes_between_members_as_percent_of_their_mean_size": 100.0}, "HSE06 against r²SCAN+rVV10": {"on_each_member's_sign": {"agree": 3, "disagree": 0}, "on_each_pair's_order": {"agree": 3, "disagree": 0}, "mean_difference": 0.71, "mean_absolute_difference_as_percent_of_the_mean_size": 16.5, "mean_absolute_difference_in_changes_between_members_as_percent_of_their_mean_size": 70.2}}}, {"quantity": "the tetragonal phase's mean static permittivity", "methods_and_checks": ["DFT, for one domain at 0 K, from structures that the learned potential PET-MAD proposed. Each functional has its own relaxations. Against measurements, the static permittivity of stress-free cells in r²SCAN+rVV10 had errors of −31 to +145% (8 values) in HfO2 and its alloys and −11 to +27% (6 values) in ZrO2 and its alloys."], "members": [{"member": "n = 0 (Zr32O64)", "r²SCAN+rVV10": 48.7, "r²SCAN": 56.8, "PBEsol": 51.5, "LDA": 40.2, "HSE06": 52.3}, {"member": "n = 1 (Zr29Nb2CaO64)", "r²SCAN+rVV10": 43.8, "r²SCAN": 52.7, "PBEsol": 46.0, "LDA": 37.4, "HSE06": 48.9}, {"member": "n = 2 (Zr26Nb4Ca2O64)", "note": "In r²SCAN and HSE06 the tetragonal cell has distorted with the cell's own period, and only 27 to 46% of the Hf and Zr that could have eight bonds keep them. That can halve its permittivity. The other methods are in a less distorted form. In r²SCAN+rVV10 the tetragonal cell would deform if it were wholly free, so its permittivity is only that of a held cell. The other methods weren't tested for that. The tetragonal phase's ions don't respond linearly to fields of ±1 MV/cm in r²SCAN+rVV10, so its linear values may hold only for much smaller ones.", "PBEsol": 75.7, "LDA": 42.6, "HSE06": 40.3}]}, {"quantity": "the monoclinic phase's mean static permittivity", "methods_and_checks": ["DFT, for one domain at 0 K, from structures that the learned potential PET-MAD proposed. Each functional has its own relaxations. Against measurements, the static permittivity of stress-free cells in r²SCAN+rVV10 had errors of −31 to +145% (8 values) in HfO2 and its alloys and −11 to +27% (6 values) in ZrO2 and its alloys."], "members": [{"member": "n = 0 (Zr32O64)", "r²SCAN+rVV10": 19.8, "r²SCAN": 20.1, "PBEsol": 20.6, "LDA": 19.5, "HSE06": 19.2}, {"member": "n = 1 (Zr29Nb2CaO64)", "r²SCAN+rVV10": 20.7, "r²SCAN": 21.1, "PBEsol": 21.5, "LDA": 20.3, "HSE06": 20.2}, {"member": "n = 2 (Zr26Nb4Ca2O64)", "r²SCAN+rVV10": 21.1, "r²SCAN": 21.5, "PBEsol": 21.9, "LDA": 20.6, "HSE06": 20.7}], "agreement": {"margin": 0.2, "all methods": {"on_each_member's_sign": {"agree": 3, "disagree": 0}, "on_each_pair's_order": {"agree": 3, "disagree": 0}}, "r²SCAN against r²SCAN+rVV10": {"on_each_member's_sign": {"agree": 3, "disagree": 0}, "on_each_pair's_order": {"agree": 3, "disagree": 0}, "mean_difference": 0.367, "mean_absolute_difference_as_percent_of_the_mean_size": 1.8, "mean_absolute_difference_in_changes_between_members_as_percent_of_their_mean_size": 7.7}, "PBEsol against r²SCAN+rVV10": {"on_each_member's_sign": {"agree": 3, "disagree": 0}, "on_each_pair's_order": {"agree": 3, "disagree": 0}, "mean_difference": 0.8, "mean_absolute_difference_as_percent_of_the_mean_size": 3.9, "mean_absolute_difference_in_changes_between_members_as_percent_of_their_mean_size": 0.0}, "LDA against r²SCAN+rVV10": {"on_each_member's_sign": {"agree": 3, "disagree": 0}, "on_each_pair's_order": {"agree": 3, "disagree": 0}, "mean_difference": -0.4, "mean_absolute_difference_as_percent_of_the_mean_size": 1.9, "mean_absolute_difference_in_changes_between_members_as_percent_of_their_mean_size": 15.4}, "HSE06 against r²SCAN+rVV10": {"on_each_member's_sign": {"agree": 3, "disagree": 0}, "on_each_pair's_order": {"agree": 3, "disagree": 0}, "mean_difference": -0.5, "mean_absolute_difference_as_percent_of_the_mean_size": 2.4, "mean_absolute_difference_in_changes_between_members_as_percent_of_their_mean_size": 15.4}}}]}